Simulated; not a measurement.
{"formula": "SrTa4O11", "space_group": "P6_322", "property": "large polarons", "method": {"name": "r²SCAN, by Fröhlich's model and Feynman's solution of it, from the band masses, the Born charges and the vibrations at Γ", "program": "dft", "known_error": "In our tests on six simple semiconductors and halides, the electrons' coupling lay within 20% of the value that follows from measurements in five (listed by Devreese, arXiv:cond-mat/0004497) and was half of it in CuCl (whose measured phonon we took from memory), and holes, edges of d or f bands and compounds of Pb, Bi or Po weren't tested."}, "notes": ["Spin–orbit coupling is left out. Where an edge is made of the levels of Ta, other than s levels, it can change that carrier's mass severalfold, and the other values change with the mass.", "Masses are in electron masses, at the polar phonons' energy from each band edge, and α is the Fröhlich coupling. The model leaves out short-range forces, which can trap a carrier whatever its α.", "Here k is in the reciprocal vectors of the cell that is given.", "The remaining notes are on the crystal's structure and ground state.", "In a wide-gap oxide of Ti, V, Nb, Ta, Mo or W, the gap in r²SCAN is typically 0 to 15% below the measured edge of absorption, by our tests.", "With spin–orbit coupling a gap in r²SCAN is usually too narrow, so it needn't be nearer the real one than the gap without."], "caution": "Some of these results are doubtful; see the notes after them.", "values": {"electron_frohlich_coupling": null, "electron_polaron_binding_meV": null, "electron_polaron_mass_m_e": null, "hole_frohlich_coupling": 4.84, "hole_polaron_binding_meV": 412, "hole_polaron_mass_m_e": null, "mean_longitudinal_polar_phonon_meV": 79}, "structure": {"cell": {"a": 6.263, "c": 12.356}, "sites": [["Sr", "2c", "1/3", "2/3", 0.25], ["Ta", "2d", "1/3", "2/3", 0.75], ["Ta", "6g", 0.6433, 0, 0], ["O", "4f", "1/3", "2/3", 0.0342], ["O", "6g", 0.2448, 0, 0], ["O", "12i", 0.0624, 0.4343, 0.6542]], "relaxed_in": "r²SCAN", "starting_structure": "a measured one from the Crystallography Open Database"}, "ground_state": {"method": "r²SCAN", "program": "dft", "energy_above_hull_meV_per_atom": 0, "magnetic_order": "none"}, "notes_on_the_results": {"notes": ["ε∞ is 4.78 and ε₀ is 39.9, and 1/ε∞ − 1/ε₀, as a mean over directions, is 0.184. The longitudinal polar modes that screen most lie between 40 and 110 meV.", "Electrons, at a point near k = (0.32, 0.32, 0.18): the conductivity mass is 4.8, and α uses ⟨√m⟩² = 5.4. Summed over the polar modes, α is 5.81, and with a mean phonon of 78 meV the length √(ħ/2mω) is 3.0 Å. The polaron is bound by 504 meV, and its mass is 34. With the band's anisotropy, the coupling adds to the polaron's mass, to first order, as α = 6.58 would in a round band. By direction and band, the masses run from about 1.9 to 12 or more, so one mass stands for them only roughly. The polaron's binding and mass are unsure, since so strongly coupled a carrier may well trap itself and hop, which a large polaron's model doesn't describe. The conductivity mass and the polaron's mass are unsure, since they depend on how the band is interpolated and averaged between the calculated directions. None of these numbers for the electrons counts as a value, since in some directions their band turns back short of the energy at which its mass is fitted, so that the fitted masses jump from one direction to the next.", "Holes, at a point near k = (0, 0, 0.42): the conductivity mass is 4.6, and α uses ⟨√m⟩² = 3.8, over 2 bands. Summed over the polar modes, α is 4.84, and with a mean phonon of 79 meV the length √(ħ/2mω) is 3.5 Å. The polaron is bound by 412 meV, and its mass is 18. The bands' mixing, which is left out, would make the polaron heavier. By direction and band, the masses run from about 2.2 to 7.4 or more, so one mass stands for them only roughly. So heavy a carrier, with so short a length, may really be a small polaron, which this model doesn't describe. The band is no ellipsoid, and by a rough estimate its warping could change the polaron's mass by over a fifth. So the polaron's mass counts as no value.", "Each band within 0.12 eV of an edge is calculated out to 0.4 Å⁻¹ from it, and interpolated smoothly between the calculated directions. The conductivity mass is from the carriers' mean squared speed in those bands, by Boltzmann's weights. Their kT is set to two fifths of the phonons' energy, so that a parabolic band's current would be carried at that energy.", "For the coupling and the range of masses, a band is taken as a parabola in each direction, which understates α and the polaron's mass where it flattens further out. Where it doesn't reach the phonons' energy, the parabola is fitted where it comes nearest to that, and is rough. In the coupling, a split-off band counts by its Boltzmann factor at 300 K, or is left out if it's over 0.04 eV away and flat in some direction. A polaron's mass is the conductivity mass times the factor that Feynman's whole solution gives for the ellipsoid that best fits its band.", "The stiffness against its softest strain is too small, or too uncertain, to tell whether the structure is mechanically stable."]}, "run_times": {"this_property": ["r²SCAN DFPT Γ-point phonons, permittivity and Born charges with their ground state (32 atoms, 32 k-points, 32-point k-mesh for the field's response in a reduced basis): 16 min on 16 vCPUs (Intel Xeon).", "r²SCAN single point with band energies, 2 runs (32 atoms, 32 k-points): 55 s (bands at 43 k-points) and 5.4 min (bands at 393 k-points) on 16 vCPUs.", "r²SCAN single point with band energies, 3 runs (32 atoms, 32 k-points): from 17 s (bands at 1 k-point) to 9.0 min (bands at 169 k-points) on 4 vCPUs, summing to 9.6 min.", "Together these used 6.5 vCPU-hours."]}}